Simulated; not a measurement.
{"formula": "NaCuIn2Se4", "space_group": "I-4", "property": "spin–orbit splittings at the band edges", "method": {"name": "r²SCAN with spin–orbit coupling", "program": "dft", "known_error": "In our tests on 11 semiconductors with no atom heavier than tellurium, r²SCAN's split-off energies were typically 5% under the measured ones (in Carrier and Wei, arXiv:cond-mat/0403409), while its gaps are usually too narrow, and its spin splittings have had only one test against measurement (Sakano et al., arXiv:1205.3005)."}, "notes": ["The bands, and so the gap, were made self-consistent with spin–orbit coupling, with no atom moved.", "Coordinates of k are in the reciprocal axes of the conventional cell.", "The remaining notes are on the crystal's structure and ground state.", "r²SCAN+rVV10 puts Cu's and Ag's filled d levels too high, so such a compound's gap is typically 0.6 to 1.1 eV too narrow, and can close."], "caution": "Some of these results are doubtful; see the notes after them.", "structure": {"cell": {"a": 6.039, "c": 11.804}, "sites": [["Na", "2a", 0, 0, 0], ["Cu", "2c", 0, 0.5, 0.25], ["In", "2b", 0, 0, 0.5], ["In", "2d", 0, 0.5, 0.75], ["Se", "8g", 0.2261, 0.2518, 0.364]], "relaxed_in": "r²SCAN+rVV10", "starting_structure": "a calculated one from the Open Quantum Materials Database"}, "values": {"r²SCAN_gap_without_the_coupling_eV": 0.61, "r²SCAN_gap_with_the_coupling_eV": 0.59, "valence_top_at": "near k = (0.02, 0, 0)", "conduction_bottom_at": "Γ", "valence_split_off_energy_eV": 0.12, "valence_spin_splitting_meV": 7, "valence_spin_splitting_coefficient_α_eV_Å": 0.16, "conduction_spin_splitting_meV": 0, "conduction_spin_splitting_coefficient_α_eV_Å": 0.09}, "ground_state": {"method": "r²SCAN+rVV10", "program": "dft", "energy_above_hull_meV_per_atom": 56, "magnetic_order": "none"}, "notes_on_the_results": {"notes": ["r²SCAN's gap with the coupling, 0.59 eV, is well under HSE06's with spin–orbit coupling, 1.33, which can make the spin splittings many times too large.", "Without the coupling, the valence edge at Γ has three levels within 107 meV. With it, the second pair of levels there lies 84 meV lower than the first, and the third 186 meV lower. That fits one threefold level which the crystal field has split, with a split-off energy of 122 meV, though the levels' orbitals weren't examined.", "Without the coupling, the conduction edge isn't a threefold level that lies clear of the other bands, so it gets no split-off energy.", "Spins at the valence edge: the band's two branches lie 7.1 meV apart. The edge lies 0.022 Å⁻¹ from Γ, where time reversal makes them meet, and 1.3 meV higher than the band there. Near Γ they part by 2αk, with a linear coefficient α of 0.16 eV Å across [0 0 1] and next to nothing along it. The spins turn the opposite way to k as k goes round the point, in Dresselhaus's pattern. Their component along any one axis makes up at most 50% of their squared length, with each direction of k weighted by its splitting squared. Rashba's pattern makes up 0% of the spins' squared length, with the same weights.", "Spins at the conduction edge: the band's two branches lie within 1 meV of each other. Near Γ they part by 2αk, with a linear coefficient α of 0.09 eV Å across [0 0 1] and next to nothing along it. The spins turn the opposite way to k as k goes round the point, in Dresselhaus's pattern. Their component along any one axis makes up at most 50% of their squared length, with each direction of k weighted by its splitting squared. Rashba's pattern makes up 0% of the spins' squared length, with the same weights."]}, "run_times": {"this_property": ["r²SCAN single point, 2 runs (8 atoms): 13 s (4×4×4 k-mesh) and 18 s (200 k-points) on 4 vCPUs (Intel Xeon).", "r²SCAN single point with band energies, 2 runs (8 atoms, 5×5×5 k-mesh): 13 s (bands at 3 k-points) and 28 s (bands at 97 k-points) on 4 vCPUs (Intel Xeon).", "r²SCAN+SOC single point with band energies (8 atoms, 75 k-points, with a search for the band edges over many further k-points): 39 s on 16 vCPUs (Intel Xeon).", "Together these used 15 vCPU-minutes."]}}